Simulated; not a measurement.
{"formula": "BiCuCr2O8", "space_group": "I-4m2", "property": "refractive index and optical absorption", "method": {"name": "r²SCAN+U by independent particles, moved to HSE06's gap, without excitons, local fields, phonons or spin–orbit coupling", "program": "dft"}, "notes": ["The onsets share the error of HSE06's gap. In our tests on eight compounds of Cr, Fe, Co or Ni without moments, HSE06's gap was always wider than the measured one, by 0.5 to 2.3 eV, about as much as it lay above plain r²SCAN's.", "Coordinates of k are in the reciprocal axes of the conventional cell.", "The remaining notes are on the crystal's structure and ground state.", "r²SCAN binds monovalent Cu in oxides too weakly against divalent Cu and the metal, by about 0.1 eV for each Cu atom in our test against measurement. So it makes Cu₂O unstable against CuO and Cu, though the real one is stable.", "In our tests on oxides, the gap in r²SCAN with a U missed measured ones by 0.5 eV on average, and was about as often too wide as too narrow."], "caution": "Some of these results are doubtful; see the notes after them.", "structure": {"cell": {"a": 7.009, "c": 6.338}, "sites": [["Bi", "2a", 0, 0, 0], ["Cu", "2c", 0, 0.5, 0.25], ["Cr", "2b", 0, 0, 0.5], ["Cr", "2d", 0, 0.5, 0.75], ["O", "8i", 0.1882, 0, 0.6612], ["O", "8i", 0.3158, 0, 0.0917]], "relaxed_in": "r²SCAN+U (U = 1 eV on Cr)", "starting_structure": "a calculated one from the Alexandria database"}, "values": {"refractive_index_at_long_wavelengths": 2.71, "electronic_permittivity": 7.33, "refractive_index_at_589_nm": 2.66, "refractive_index_at_589_nm_by_polarisation": {"across c": 2.68, "along c": 2.63}, "birefringence_at_long_wavelengths": 0.343, "birefringence_at_589_nm": 0.054, "abbe_number": null, "onset_of_direct_absorption_at_1_per_μm_eV": 1.4, "onset_above_band_gap_eV": 0.01, "onset_of_direct_absorption_at_10_per_μm_eV": 1.69, "direct_absorption_at_589_nm_per_μm": 9.1, "efficiency_of_an_ideal_solar_cell_0.5_μm_thick_by_direct_absorption_percent": 32.6}, "ground_state": {"method": "r²SCAN+U", "program": "dft", "energy_above_hull_meV_per_atom": 96, "magnetic_order": "none"}, "notes_on_the_results": {"notes": ["The shift to HSE06's gap, of 0.88 eV, is probably set by d or f levels. It would then be false for the other transitions, and this spectrum far from the real one.", "Every transition is moved up by 0.88 eV, which makes the least direct gap 1.40 eV, as in HSE06. That is also its band gap, to within 0.02 eV.", "The transition across r²SCAN+U's least direct gap, at a point near k = (0.01, 0, 0.53), is weak: its Kane energy 2|p|²/m is 0.06 eV, as a mean over polarisations (0.00 across c and 0.17 along c). No transition at that point up to 3.0 eV higher has a mean Kane energy of 1 eV.", "The polarisations' onsets lie close together: their spread, from where one reaches 1 per μm to where all do, is 0.07 eV.", "Up to 8 eV, the mean ε₂, smoothed by 0.1 eV, has 5 peaks, of which the lowest in energy and the most prominent are 4.0 at 1.8 eV, 5.2 at 2.4 eV, 8.4 at 4.0 eV and 7.8 at 6.2 eV.", "Light of 589 nm lies above the direct gap, so the index there is the real part of a complex one, which we haven't tested and which can change fast with the wavelength. The mean index doesn't rise from 656 nm to 486, where it is 2.73 and 2.38, so it has no Abbe number.", "Sunlight (AM1.5G) offers 33.5 mA/cm² above the band gap of 1.39 eV, of which a film 500 nm thick on a mirror, with no reflection at its front, absorbs 32.6. With only the radiative loss of a perfect absorber with that gap, a film's efficiency would be 32.6%. That is as uncertain as the absorption near the edge.", "The shift exceeds the gap that it corrects, so the strength of the absorption near the edge is uncertain. If p, d or f levels of Bi form a band edge, spin–orbit coupling mixes them, which can brighten a weak or forbidden transition, though not one that parity forbids.", "Spin–orbit coupling, which is left out, narrows the least direct gap by 0.13 eV, and may move the onsets by as much."], "on_the_method": {"known_error": "In our test on pyrite, in which so large a shift was set by d levels, this method put the edge of absorption over 1 eV too high."}}, "run_times": {"this_property": ["HSE06 single point with band energies (12 atoms, 5×5×5 k-mesh, bands at 5 k-points): 31 s on 16 vCPUs (AMD EPYC).", "r²SCAN+U single point with independent-particle optics (12 atoms, 256 k-points, 100 bands, k·p interpolation between the k-points): 61 s on 4 vCPUs (Intel Xeon).", "r²SCAN+U single point with independent-particle optics (12 atoms, 256 k-points, 1 k-point for the optics, 26 empty bands): 49 s on 4 vCPUs (AMD EPYC).", "Together these used 16 vCPU-minutes."]}}